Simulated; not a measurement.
{"formula": "ZrSiO4", "space_group": "I4_1/amd", "property": "the band gap in LAK, TASK, mTASK or HLE17, semilocal stand-ins for a hybrid", "method": {"name": "a meta-GGA made for gaps, starting from the crystal as relaxed in r²SCAN", "program": "VASP 6.6.1", "settings": {"functional": "LAK"}, "run_in": "LAK", "in_general": "Each meta-GGA is self-consistent on the ground state's structure and magnetic order, without spin–orbit coupling. In our tests against measured gaps, mean errors for s–p semiconductors and wide-gap insulators were: TASK +0.1 and −0.5 eV, mTASK +0.4 and +0.5, LAK −0.2 and −2.4, HLE17 −0.3 and −1.7, and r²SCAN −0.6 and −2.5. All were low for oxides with empty d shells, and TASK averaged −0.7 in oxides and fluorides. VASP gives the levels, and our own scripts find the band edges. Any check in GPAW calls Libxc through a wrapper of our own for LAK and HLE17, and makes some of its PAW files afresh."}, "structure": {"origin_choice": 2, "cell": {"a": 6.624, "c": 5.988}, "sites": [["Zr", "4a", 0, 0.75, 0.125], ["Si", "4b", 0, 0.25, 0.375], ["O", "16h", 0, 0.066, 0.1959]], "relaxed_in": "r²SCAN", "starting_structure": "a measured one from the Crystallography Open Database"}, "values": {"band_gap_in_LAK_in_eV": 5.34, "excess_of_the_least_direct_gap_over_the_band_gap_in_LAK_in_eV": 0.2}, "notes_on_the_results": {"notes": ["Band gap in LAK, by VASP, on the structure that r²SCAN gave: 5.34 eV, indirect, from Γ to a point near k = (0.42, 0.42, 0.5). The least direct gap is 5.54 eV, at Γ. Here k is in the reciprocal axes of the conventional cell.", "Band gap in r²SCAN itself, by our DFT code in the ground state: 5.24 eV, indirect, from Γ to a point near k = (0.42, 0.39, 0.45)."]}, "run_times": {"this_calculation": ["VASP, LAK ground state and band-edge search (12 atoms, 4×4×4 k-mesh): 80 s on 16 vCPUs (Intel Xeon)."]}}